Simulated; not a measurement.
{"formula": "EuCuO2", "space_group": "R-3m", "property": "Raman spectrum", "method": {"name": "harmonic modes at Γ, from force constants by displacements in r²SCAN", "program": "The DFT code, with our own scripts for the modes and their symmetries", "known_error": "In our tests on 8 metals, half of 23 measured Raman lines were met within 2.1%, but three were 13 to 15% off."}, "notes": ["Only a few kinds of bond are examined in naming a mode's motion, so it may also stretch others.", "The lines' areas aren't calculated.", "Scattering by magnons is left out.", "The k-points can move a metal's low modes far: in our tests a denser mesh raised one by half in one metal, and made a large imaginary one real in another.", "The remaining notes are on the crystal's structure and ground state.", "r²SCAN can make the volume of a compound of divalent Eu 5% too small. It also binds trivalent Eu too weakly, by about 0.6 eV for each Eu atom beyond its usual error, in our test against measurement.", "r²SCAN can choose the wrong magnetic order in a metal."], "caution": "Some of these results are doubtful; see the notes after them.", "values": {"lines_allowed_by_symmetry": 2, "strongest_line_cm-1": null, "strongest_line_percent_of_area": null, "strongest_line_efficiency_1e-9_per_cm_per_sr": null, "total_efficiency_1e-9_per_cm_per_sr": null, "lines": [{"frequency_cm-1": 300, "symmetry": "Eg", "kinetic_energy_and_motion": "O 100%; turns CuO₂ groups"}, {"frequency_cm-1": 639, "symmetry": "A1g", "kinetic_energy_and_motion": "O 100%; stretches Cu–O symmetrically"}], "optical_modes_by_where_symmetry_allows_them": {"Raman": "A1g + Eg", "infrared": "2A2u + 2Eu"}}, "structure": {"cell": {"a": 3.667, "c": 16.865}, "sites": [["Eu", "3a", 0, 0, 0], ["Cu", "3b", 0, 0, 0.5], ["O", "6c", 0, 0, 0.394]], "relaxed_in": "r²SCAN", "starting_structure": "a measured one from the Crystallography Open Database"}, "ground_state": {"method": "r²SCAN", "program": "dft", "energy_above_hull_meV_per_atom": 0, "magnetic_order": "ferromagnetic", "kind_of_order_is_decided_in_this_method": false}, "notes_on_the_results": {"notes": ["In r²SCAN the crystal has no gap, so any laser would be in resonance.", "A separate calculation of its harmonic spectrum, by frozen waves, found no imaginary mode at its own wavevectors.", "The remaining notes are on the crystal's structure and ground state.", "Its Eu has a moment of about 6 μB, which marks it as trivalent, or nearly so. The real trivalent ion has no moment in its ground state, since its orbital moment, which is left out here, cancels its spin. r²SCAN also puts its one empty majority-spin 4f level at or just above the Fermi level, which closes any real gap or makes it far too narrow.", "The magnetic order is undecided, since the lowest states are too close to rank with confidence.", "r²SCAN puts europium's filled 4f states too high, which often closes a gap, and then makes its magnetic order unreliable. In that functional the crystal's electrons nearly fill whole bands, so the real one may well be a semiconductor."]}, "run_times": {"this_property": ["r²SCAN finite-difference Γ-point phonons with their ground state (4 atoms, 4,000 k-points, spin-polarised): 6.8 min on 16 vCPUs (Intel Xeon)."]}}